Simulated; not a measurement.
{"material": "amorphous Y₅₀Zr₅₀ oxide", "nominal_atomic_percent": {"O": 63.64, "Y": 18.18, "Zr": 18.18}, "how_its_cells_were_made": "The learned potential PET-MAD-S 1.6 cooled 6 melts of about 99 atoms (starting temperature 3700 to 4300 K) at 92 to 280 K/ps, with its pressure corrected to DFT's, to 45% of their starting temperature, and then to 300 K in a few ps. VASP, in r²SCAN+rVV10 without spin, then relaxed each glass's atoms and volume at 0 K. Springs kept the hot anions from pairing. So fast a quench leaves more disorder than a real glass has, and the composition may really crystallise or unmix.", "cell": "Number 4 of 6. One cell's values scatter about the glass's.", "atoms_in_the_cell": {"O": 63, "Y": 18, "Zr": 18}, "structure": {"method": "A learned potential's quench, last relaxed in r²SCAN+rVV10 by our DFT code.", "cubic_cell_side_angstrom": 10.966, "positions_angstrom": {"O": [[6.51, 3.61, 10.53], [4.07, 1.39, 2.74], [6.77, 9.18, 2.27], [10.42, 6.87, 5.42], [4.04, 6.77, 1.03], [1.75, 8.2, 6.29], [9.3, 9.16, 4.68], [6.94, 8.21, 8.75], [9.64, 6.13, 7.71], [8.31, 4.04, 7.08], [9.15, 6.25, 0.03], [9.1, 8.93, 10.57], [4.49, 7.32, 3.77], [0.87, 7.13, 9.55], [6.65, 9.88, 6.7], [1.8, 6.83, 3.71], [3.38, 1.76, 5.34], [8.53, 3.12, 1.74], [9.14, 3.24, 9.61], [3.35, 2.68, 8.02], [5.43, 4.26, 2.4], [6.33, 6.23, 10.13], [10.68, 1.37, 8.33], [6.9, 6.29, 1.79], [6.96, 0.88, 1.8], [1.96, 5.66, 7.14], [3.75, 3.92, 10.61], [4.92, 5.08, 5.15], [10.36, 6.68, 2.45], [6.0, 9.9, 10.75], [4.5, 7.75, 6.65], [4.96, 4.71, 7.96], [7.82, 4.79, 4.18], [1.51, 7.14, 1.18], [9.59, 0.78, 3.03], [10.64, 4.18, 3.42], [9.97, 0.97, 0.04], [6.86, 0.07, 4.35], [1.54, 9.48, 3.25], [9.08, 2.23, 5.21], [10.0, 9.13, 2.12], [1.0, 0.62, 5.19], [1.59, 1.32, 10.83], [8.04, 0.43, 9.01], [3.9, 10.26, 5.59], [0.81, 9.5, 10.74], [0.78, 3.96, 0.74], [1.05, 3.63, 8.79], [10.14, 8.82, 7.65], [6.93, 6.14, 7.21], [0.45, 3.24, 5.82], [3.33, 9.32, 0.74], [4.19, 9.83, 3.09], [3.69, 8.78, 9.04], [1.9, 10.69, 8.08], [6.07, 2.71, 5.05], [7.08, 7.46, 4.75], [4.41, 1.15, 0.12], [6.44, 2.34, 7.57], [1.41, 1.43, 2.74], [4.78, 0.25, 8.35], [3.65, 6.26, 9.4], [2.62, 4.16, 2.85]], "Y": [[8.34, 7.97, 6.57], [10.3, 10.34, 9.24], [8.77, 2.0, 7.5], [5.63, 9.07, 4.71], [9.78, 4.73, 5.57], [2.81, 2.54, 1.19], [7.96, 1.9, 0.11], [1.55, 1.8, 7.08], [5.05, 2.45, 9.31], [4.22, 3.27, 4.0], [0.27, 10.93, 1.5], [3.0, 10.76, 10.02], [8.25, 5.22, 9.17], [7.19, 8.03, 0.27], [7.62, 2.26, 3.54], [5.43, 0.92, 6.16], [3.11, 6.46, 5.47], [8.82, 5.14, 2.04]], "Zr": [[0.35, 7.16, 7.55], [10.91, 2.05, 4.23], [10.52, 7.76, 0.41], [8.35, 10.13, 3.21], [6.49, 10.17, 8.74], [2.71, 7.62, 10.5], [10.93, 8.13, 3.86], [6.2, 6.02, 3.68], [5.31, 10.78, 1.55], [6.35, 4.19, 6.53], [5.29, 5.06, 0.53], [3.11, 8.11, 2.47], [5.38, 6.84, 8.31], [2.74, 0.28, 4.0], [2.8, 4.54, 8.62], [3.08, 9.36, 7.17], [0.05, 2.66, 10.19], [1.07, 5.22, 2.34]]}}, "density": {"method": "The volume that VASP's r²SCAN+rVV10 gave after the learned potential's quench.", "known_error": "It was 4% from the measured density (root mean square) in 45 oxide glasses and dense films.", "g_per_cm3": 5.35}, "thermal_conductivity": {"method": "Calculated by the harmonic theory of Allen and Feldman, in r²SCAN+rVV10 without spin, by our plane-wave PAW DFT code. That relaxed the cell's atoms again at its volume, to 0.003 eV/Å, and found its force constants by perturbation theory, at 500 eV and Γ. They were interpolated to 4×4×4 wavevectors, with the long-ranged forces of the Born charges. A mode's diffusivity sums its couplings to the others by the heat flux, and we gave that sum's delta function a Gaussian's standard deviation of 1.1 meV, which is four spacings of the lower half of the modes. The modes have Bose–Einstein statistics, and the structure is frozen at every temperature. Anharmonicity, the long free paths of sound waves, any electrons' heat and a film's interfaces are left out.", "known_error": "It usually reads low, and it failed its check on films. For about 55 bulk oxide glasses at room temperature, it gave a median 0.8 of the measured value, and 0.65 to 1.1 for eight in ten. About a quarter of those were measured as diffusivities, which we multiplied by our own heat capacities. For 19 oxide and nitride films the median was 0.8 too, but that range was 0.5 to 1.6, and it predicted the changes between one laboratory's films no better than assuming none. In–Zn and In–Ga–Zn oxides read 0.45 to 0.75, and no oxide of Hf or Zr could be checked. Other temperatures are nearly unchecked, and the cold values can be much lower still, as Si₃N₄'s was at 100 K.", "at_300_k_w_per_m_k": 1.0, "along_x_y_and_z_at_300_k_w_per_m_k": [0.989, 1.02, 0.99], "by_temperature_w_per_m_k": {"100 K": 0.502, "150 K": 0.706, "200 K": 0.844, "250 K": 0.938, "300 K": 1.0, "400 K": 1.08, "500 K": 1.12, "600 K": 1.14}}, "dielectric_response": {"method": "Perturbation theory in r²SCAN+rVV10 by our DFT code, on a shifted 2×2×2 mesh, with the ions' part from the harmonic modes at Γ. One soft mode can dominate that part in a cell.", "known_error": "These weren't themselves checked against measurements. In 356 oxide cells both constants were a median 2% above those of a method in VASP, whose static constant erred by about 25% against measured oxides. That one was 1.6 to 1.8 times too high for five of nine films with much La or Zr, and only 0.4 to 0.6 of the four highest measured constants, those of Nb₂O₅, SrTa₂O₆, LaLuO₃ and a bismuth borate.", "electronic_dielectric_constant": 4.3, "static_dielectric_constant": 19.9, "mean_born_charges_e": {"O": -2.52, "Y": 3.85, "Zr": 4.96}}, "notes_on_the_results": {"remarks": ["2 of the 6 melts showed Bragg peaks at first, and ended amorphous only when cooled again, faster."]}, "run_times": ["r²SCAN+rVV10 relaxation, perturbation theory with a field and Allen–Feldman sums in our DFT code (99 atoms): 550 s on 16 vCPUs (AMD EPYC)."]}